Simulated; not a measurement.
{"formula": "Sc3Rh2Ga4", "space_group": "C2/m", "property": "optical response and colour of a metal", "method": {"name": "r²SCAN", "program": "dft", "known_error": "In our tests on 21 metals, its reflectance near 633 nm missed the measured one by 4 percentage points in the median, but by 19 to 28 in copper, TiN and AuAl₂, and in an earlier test by 38 in VN."}, "notes": ["The spectrum is that of independent particles, without local fields or spin–orbit coupling. The free electrons' damping isn't calculated, but taken as 0.1 eV. The transitions between bands are smeared by 0.1 eV, and their lifetimes, which would smooth peaks and dips, are left out.", "A reflectance is a flat surface's at normal incidence, and the colour is that of its mirror reflection in daylight. They and ε are means over polarisations. The film is free-standing and has that mean ε, and the sunlight is AM1.5G. The sphere is far smaller than the wavelength, and a value for a range is a mean over photon energy.", "The lowest plasmon is taken as the first energy at which ε₁ rises through zero with an ε₂ under 2, or under 5 if that zero is sharp. The strongest peak of energy loss can lie far higher. Over 8 eV ε₁ often grazes zero, so the plasmon can be many eV wide, and another zero could have counted. Its energy hasn't been tested against measurement."], "structure": {"cell": {"a": 9.909, "b": 4.383, "c": 8.067, "beta": 119.31}, "sites": [["Sc", "2a", 0, 0, 0], ["Sc", "4i", 0.333, 0, 0.3383], ["Rh", "4i", 0.3932, 0, 0.725], ["Ga", "4i", 0.0749, 0, 0.4042], ["Ga", "4i", 0.31, 0, 0.9724]], "relaxed_in": "r²SCAN", "starting_structure": "a calculated one from the Alexandria database"}, "values": {"unscreened_plasma_energy_of_free_electrons_eV": 3.85, "least_unscreened_plasma_energy_over_polarisations_eV": 3.61, "polarisation_of_plasmon_and_onset": "in the direction in which the crystal conducts best", "lowest_plasmon_eV": 14.66, "interband_onset_eV": null, "reflectance_percent": {"450 nm": 46, "550 nm": 50, "633 nm": 53, "650 nm": 53}, "permittivity_at_633_nm": {"ε1": -0.68, "ε2": 20}, "interband_ε2": {"0.5 eV": 50, "0.75 eV": 28, "1 eV": 20, "1.25 eV": 27, "1.5 eV": 26, "2 eV": 19, "3 eV": 14, "5 eV": 10}, "plasmonic_quality_−ε1/ε2_at_633_nm": 0.03, "colour_CIELAB": {"L*": 76, "a*": 2, "b*": 4, "C*": 4}, "sunlight_absorbed_by_an_opaque_piece_percent": 45, "daylight_through_a_10_nm_film_percent": 29, "width_of_hyperbolic_range_eV": 0.0, "absorption_of_a_small_sphere_in_water_um2_per_um3": {"400 to 700 nm": 15, "700 to 1350 nm": 5.8}, "mean_interband_ε2_from_800_to_2500_nm": 27}, "ground_state": {"method": "r²SCAN", "program": "dft", "energy_above_hull_meV_per_atom": 40, "magnetic_order": "none"}, "notes_on_the_results": {"notes": ["The free electrons' plasma energy is 3.85 eV (4.1 along b, 3.8 at 57° from a and 3.6 at 28° from c). The plasmon is given for light polarised in the direction in which the crystal conducts best. That polarisation's ε₁ first rises through zero at 1.10 eV, but with an ε₂ of 20 that is too damped to count as a plasmon. The lowest zero that is sharp, or has little loss, is the plasmon at 14.66 eV.", "Up to 8 eV, the mean ε₂ of the transitions between bands has a local peak of 27 at 1.3 eV. For light polarised in the direction in which the crystal conducts best, the ε₂ of the transitions between bands is already over 1 at 0.3 eV, the lowest energy that is looked at, so no onset is given. A clear window, in which it stays under 1 just above the plasmon, is looked for only where the plasmon lies under 5 eV.", "At 633 nm, by axis, ε is −5.5 + 28i at 52° from a, 0.47 + 16i along b and 3.0 + 16i at 23° from c. Depending on the polarisation, the reflectance runs from 47 to 63%, a contrast of 16 points.", "The absorption of a small sphere of it in water has no strong, clear peak between 0.5 and 5 eV, but rises to 53 μm² per μm³ by 5 eV. The sphere's plasmon needs ε₁ near −3.5 and a small ε₂.", "From 1.34 eV to 3.90 eV, ε₁ is negative for one polarisation and positive for another, and that is the widest of several such stretches. But to count as hyperbolic it has to be larger in size than ε₂ in both, and no such range is 0.05 eV wide. Within that stretch it comes nearest at 2.45 eV, where ε is −7.1 + 13i at 59° from a and 6.4 + 12i at 30° from c."]}, "run_times": {"this_property": ["r²SCAN single point with independent-particle optics (9 atoms, 400 k-points, 200-point k-mesh for the optics, 132 bands, k·p interpolation between the k-points): 1.9 min on 4 vCPUs (AMD EPYC)."]}}